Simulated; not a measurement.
{"formula": "Cs2MgMnBr6", "space_group": "R-3m", "property": "effective masses", "method": {"name": "r²SCAN+U+rVV10 without spin–orbit coupling or phonons, as the bare bands' conductivity masses, averaged over each edge's carriers at 300 K", "program": "The DFT code and BoltzTraP2 26.3.1", "known_error": "We have no test on magnets, whose masses depend strongly on the functional and the U."}, "notes": ["A carrier's mass is the harmonic mean over directions.", "The distance to the next band is the least at one k-point, among the states within 0.1 eV of the edge.", "The masses are averaged over magnetic domains.", "The moments are held in their order, which a real crystal may have lost at 300 K. Another order, even of nearly the same energy, can halve or double a heavy mass.", "Values are capped at 50 mₑ. A heavier mass is only rough, and the interpolation's noise can make it far too light.", "These masses can depend strongly on the U, and with the same U two codes differed by a quarter in one of our tests. Real carriers in such a crystal may hop as small polarons, which are left out.", "The remaining notes are on the crystal's structure and ground state.", "In our tests on five chlorides and bromides, the gap in r²SCAN with a U was up to 1.5 eV too narrow.", "r²SCAN+U+rVV10 can choose the wrong magnetic order, or give one to a crystal that really has none."], "values": {"electron_mass_mₑ": 0.53, "electron_masses_by_direction_mₑ": {"in the ab plane": 0.39, "along c": 1.6}, "electron_density_of_states_mass_mₑ": 0.56, "effective_density_of_conduction_states_at_300_K_per_cm3": 1e+19, "distance_to_the_next_conduction_band_of_its_spin_eV": 0.23, "hole_mass_mₑ": 2.6, "hole_masses_by_direction_mₑ": {"in the ab plane": 1.8, "along c": "over 50"}, "hole_density_of_states_mass_mₑ": 3.9, "effective_density_of_valence_states_at_300_K_per_cm3": 1.9e+20, "distance_to_the_next_valence_band_of_its_spin_eV": 0.06}, "structure": {"cell": {"a": 7.584, "c": 37.869}, "sites": [["Cs", "6c", 0, 0, 0.1255], ["Cs", "6c", 0, 0, 0.2916], ["Mg", "6c", 0, 0, 0.4139], ["Mn", "3a", 0, 0, 0], ["Mn", "3b", 0, 0, 0.5], ["Br", "18h", 0.162, 0.838, 0.4569], ["Br", "18h", 0.1663, 0.8337, 0.041]], "relaxed_in": "r²SCAN+U+rVV10 (U = 1.7 eV on Mn)", "starting_structure": "a calculated one from the Alexandria database"}, "ground_state": {"method": "r²SCAN+U+rVV10", "program": "dft", "energy_above_hull_meV_per_atom": 13, "magnetic_order": "antiferromagnetic"}, "notes_on_the_results": {"notes": ["Holes: 1.78 mₑ in the ab plane and 89 along c, with a harmonic mean of 2.64. Their density-of-states mass, with all bands and valleys, is 3.92 mₑ. At the edge's own wavevector, the next band of its spin lies 0.18 eV lower. Among the states within 0.1 eV of the edge, that vertical distance falls to about 0.06 eV.", "The magnetic cell is twice as large as the crystal's primitive cell. That folds the bands, so the next band can be the same one, brought from another wavevector.", "The remaining notes are on the crystal's structure and ground state.", "The spins lie 7.6 Å or more apart and hardly couple, so they would be paramagnetic at all but the lowest temperatures."]}, "run_times": {"this_property": ["r²SCAN+U+rVV10 single point with band energies, 8 runs (40 atoms, 32 k-points, spin-polarised): from 57 s (bands at 13 k-points) to 7.2 min (bands at 160 k-points) on 16 vCPUs (Intel Xeon), summing to 31 min.", "BoltzTraP2, band interpolation and Boltzmann transport (40 atoms, 18 bands, 367 irreducible k-points): 9 s on 4 vCPUs (Intel Xeon).", "Together these used 8.2 vCPU-hours."]}}